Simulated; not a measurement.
{"formula": "AgInS2", "space_group": "I-42d", "property": "point defect", "of": {"defect": "F on S's site"}, "method": {"name": "HSE06 supercell at one k-point, with the atoms relaxed from where r²SCAN left them after a search in PBEsol, and corrected for its size, with r²SCAN's changes of energy in a larger supercell of 96 atoms", "program": "VASP 6.6.1, with our DFT code for the band gap and the permittivities, and pydefect 0.10.1 for the correction", "known_error": "Twenty donors' levels were 0.13 eV from measured ones on average, but the eight deeper than 0.1 eV were 0.3 off and the worst 1.2; those tests had no larger supercell and no relaxation in the hybrid."}, "notes": ["Charges from +1 to −1 were calculated, in a supercell of 48 atoms whose images lie 10.9 Å apart. There, at one mean-value k-point, away from Γ, VASP relaxed eleven defect structures with PBEsol, and then, with r²SCAN, the best at each charge that the defect held. A relaxation stops, often at its first step in the second functional, once it is predicted to gain under 4 meV more in the first or 8 meV in the second, and that gain is counted. One that runs out of steps may have up to 50 meV left. The size correction (after Kumagai and Oba) uses a static permittivity of 9.5 to 10.1 by axis.", "Only the nearest neighbours are listed, so longer bonds may be left out.", "A shallow level's depth isn't the hybrid's own, since the model takes its mass and permittivity from the study in r²SCAN.", "The remaining notes are on the crystal's structure and ground state.", "r²SCAN puts Cu's and Ag's filled d levels too high, so such a compound's gap is typically 0.6 to 1.1 eV too narrow, and can close."], "values": {"host_band_gap_eV": 1.53, "stable_charges": [1, 0], "transition_levels": [{"charges": "+1/0", "above_valence_band_eV": 1.51, "below_conduction_band_eV": 0.02, "kind": "shallow donor"}]}, "structure": {"cell": {"a": 5.897, "c": 11.328}, "sites": [["Ag", "4a", 0, 0, 0], ["In", "4b", 0, 0, 0.5], ["S", "8d", 0.2618, 0.25, 0.125]], "relaxed_in": "r²SCAN", "starting_structure": "a measured one from the Crystallography Open Database"}, "ground_state": {"method": "r²SCAN", "program": "our DFT code", "energy_above_hull_meV_per_atom": 0, "magnetic_order": "none"}, "notes_on_the_results": {"notes": ["VASP then relaxed the perfect cell and three of the defect's structures in HSE06, on the same lattice. The perfect cell's atoms moved by up to 0.02 Å, which gained 0.03 eV, and the defect's structures were given the same moves beforehand. The valence-band top is the perfect cell's highest level, moved by r²SCAN's step from its k-point to the true top. The gap of 1.53 eV is HSE06's by our DFT code on r²SCAN's structure, plus the 0.06 eV by which relaxing widened it at the cell's k-point.", "With r²SCAN, VASP also relaxed the states that are stable or nearly so in a larger supercell, of 96 atoms whose images lie 13.7 Å apart, and corrected them likewise. That changed their energies by +0.01 eV at +1 and +0.08 eV at −1. HSE06 wasn't run in that cell, and its energies at those charges are given the same changes.", "As the Fermi level rises through the gap, the defect's charge goes from +1 to 0. (+1/0) is shallow: no deeper state of its electron was found, and a hydrogen-like model with a calculated band mass of 0.15 free-electron masses binds it by roughly 0.022 eV. No negative state was found to be stable in the gap (though the crossing (+1/−1) lies only 0.19 eV inside the conduction band).", "Counting from the valence-band top, the study from r²SCAN's energies, in HSE06's gap of 1.47 eV on r²SCAN's structure, has (+1/0) shallow, about 0.022 eV from the conduction-band bottom by a hydrogen-like model.", "At a charge of +1, it has 2 In at 2.17 Å, where S had 2 In at 2.47 Å and 2 Ag at 2.57 Å (of which 2 Ag are now 3.66 to 3.69 Å away), and lies 0.8 Å off the site.", "At a charge of −1 it can rearrange, but the best such structure that was found misses being stable by 0.40 eV where it comes nearest: it has 1 In at 2.14 Å and 2 Ag at 2.51 Å, where S had 2 In at 2.47 Å and 2 Ag at 2.57 Å (of which 1 In is now 3.15 Å away), and lies 1.1 Å off the site.", "The defect's own relaxation in HSE06 gained 0.01 eV at +1, 0.04 eV at 0 and 0.01 eV at −1."]}, "run_times": {"this_property": ["Our DFT code, r²SCAN single point (8 atoms, 75 k-points): 8 s on 4 vCPUs (Intel Xeon).", "Our DFT code, HSE06 single point with band energies (8 atoms, 75 k-points, bands at 2 k-points): 42 s on 16 vCPUs (AMD EPYC).", "Our DFT code, r²SCAN single point with band energies (8 atoms, 5×5×5 k-mesh, bands at 4 k-points): 10 s on 4 vCPUs (AMD EPYC).", "Our DFT code, r²SCAN DFPT Γ-point phonons, permittivity and Born charges with their ground state (8 atoms, 147 k-points, further k-points of its own for the field's response): 46 s on 16 vCPUs (Intel Xeon).", "pydefect, finite-size charge corrections, 17 runs: 2 to 3 s each on 4 vCPUs, summing to 38 s.", "Its runs, timed or not, include those on the perfect crystal, and the semilocal search for the defect's structures."]}}